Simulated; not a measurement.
{"formula": "EuRh3C", "space_group": "Pm-3m", "property": "relaxed structure and formation energy", "method": {"name": "r²SCAN", "program": "dft", "known_error": "On alloys and other crystals with few anions or none in our tests, it missed measured formation enthalpies by 0.05 eV per atom and volumes by 1.5% on average. Its competing phases and elements may have used one too. Put on one zero, their energies agreed within 0.13 meV per atom in nine of ten, but about one magnetic run in fifty ended in another state."}, "notes": ["A learned potential took the relaxation's first steps, and DFT finished it. No distortion of lower symmetry was looked for, except any that an order of spins or orbitals brings, so the crystal may be unstable against one.", "The hull is built from a list of measured and predicted phases of these elements, in the same method. Most of those were relaxed by a learned potential and then loosely by DFT, which in a few left the potential's cell as it was.", "In our tests the cohesive energies of 22 transition metals missed by 0.4 eV per atom on average, and a compound carries its elements' errors in proportion.", "The states at the Fermi level are averaged over about 0.1 eV.", "Our list of phases has no other structure of this formula, so none was compared.", "r²SCAN puts Eu's filled 4f levels too high, which narrows the gap of a compound of divalent Eu or closes it, and its volume can be 5% too small. It also binds trivalent Eu too weakly, by about 0.6 eV for each Eu atom beyond its usual error, in our test against measurement.", "r²SCAN can choose the wrong magnetic order in a metal."], "values": {"formation_energy_eV_per_atom": -0.277, "energy_above_hull_meV_per_atom": 24, "cohesive_energy_eV_per_atom": 5.5, "band_gap_eV": 0.0, "states_at_fermi_level_per_eV_per_atom": 1.37, "unenhanced_sommerfeld_coefficient_mJ_per_K2_per_mol_of_atoms": 3.24, "density_g_per_cm3": 10.71, "volume_Å3_per_atom": 14.65, "magnetic_order": "antiferromagnetic", "kind_of_order_is_decided_in_this_method": true, "net_moment_μB_per_formula_unit": 0.0, "dimensions_of_bonding": 3, "is_polar": false, "nearest_neighbours_Å": {"Rh–C": 2.09, "Eu–Rh": 2.96}, "neighbours": {"Eu": "12 Rh at 2.96 Å [cuboctahedron]", "Rh": "2 C at 2.09 Å (180° apart), 4 Eu at 2.96 Å and 8 Rh at 2.96 Å", "C": "6 Rh at 2.09 Å [CRh₆ octahedron]"}, "lowest_mixture_of_other_formulas": [{"formula": "EuRh2", "space_group": "Fd-3m", "share_of_atoms": 0.6, "formation_energy_eV_per_atom": -0.502, "structure_is_from": "the Materials Project"}, {"formula": "C", "share_of_atoms": 0.2}, {"formula": "Rh", "share_of_atoms": 0.2}], "energy_above_that_mixture_meV_per_atom": 24}, "structure": {"cell": {"a": 4.184}, "sites": [["Eu", "1a", 0, 0, 0], ["Rh", "3c", 0, 0.5, 0.5], ["C", "1b", 0.5, 0.5, 0.5]], "relaxed_in": "r²SCAN", "before_relaxation": {"source": "a calculated one from the Materials Project", "space_group": "Pm-3m", "cell": {"a": 4.223}, "sites": [["Eu", "1a", 0, 0, 0], ["Rh", "3c", 0, 0.5, 0.5], ["C", "1b", 0.5, 0.5, 0.5]]}}, "notes_on_the_results": {"notes": ["The formation energy is relative to distorted bcc Eu (antiferromagnetic in r²SCAN), fcc Rh and graphite.", "The relaxed crystal is itself among the listed phases, one from the Materials Project, and the Materials Project or the COD lists a sample in its space group."]}, "run_times": {"relaxation_and_ground_state": ["r²SCAN single point, 6 runs (spin-polarised): from 8 s (5 atoms, 128 k-points) to 31 s (10 atoms, 432 k-points, light settings) on 4 vCPUs (AMD EPYC), summing to 1.9 min.", "r²SCAN relaxation (5 atoms, 500 k-points, spin-polarised, 4 steps): 27 s on 4 vCPUs (AMD EPYC).", "r²SCAN single point (10 atoms, 432 k-points, spin-polarised, light settings): 19 s on 4 vCPUs (AMD EPYC).", "r²SCAN single point (10 atoms, 686 k-points, spin-polarised): 18 s on 16 vCPUs (AMD EPYC).", "r²SCAN single point with band energies (10 atoms, 686 k-points, bands at 163 k-points, spin-polarised): 21 s on 16 vCPUs (AMD EPYC).", "Together these used 21 vCPU-minutes."]}}